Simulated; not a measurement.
{"formula": "Ag3Bi3TiSe8", "space_group": "R-3m", "property": "refractive index and optical absorption", "method": {"name": "r²SCAN with spin–orbit coupling, by independent particles, with the shift that would give HSE06's gap without the coupling, and without excitons, local fields or phonons", "program": "dft", "known_error": "In our tests it missed 15 measured gaps of compounds of Tl, Pb or Bi by 0.4 eV on average, mostly too low, and eight refractive indices were 4% too high."}, "notes": ["Each transition is smeared by 0.1 eV, which limits how well an onset is placed.", "The remaining notes are on the crystal's structure and ground state.", "r²SCAN+rVV10 puts Cu's and Ag's filled d levels too high, so such a compound's gap is typically 0.6 to 1.1 eV too narrow, and can close.", "With spin–orbit coupling a gap in r²SCAN+rVV10 is usually too narrow, so it needn't be nearer the real one than the gap without."], "caution": "Some of these results are doubtful; see the notes after them.", "values": {"refractive_index_at_long_wavelengths": 4.59, "electronic_permittivity": 21.0, "refractive_index_at_589_nm": 4.94, "refractive_index_at_589_nm_by_polarisation": {"across c": 4.9, "along c": 5.12}, "birefringence_at_long_wavelengths": 0.96, "birefringence_at_589_nm": 0.219, "abbe_number": null, "onset_of_direct_absorption_at_1_per_μm_eV": 0.86, "onset_above_band_gap_eV": 0.07, "onset_of_direct_absorption_at_10_per_μm_eV": 1.06, "direct_absorption_at_589_nm_per_μm": 50, "efficiency_of_an_ideal_solar_cell_0.5_μm_thick_by_direct_absorption_percent": 24.6}, "structure": {"cell": {"a": 8.149, "c": 19.68}, "sites": [["Ag", "9d", 0.5, 0, 0.5], ["Bi", "9e", 0.5, 0, 0], ["Ti", "3a", 0, 0, 0], ["Se", "6c", 0, 0, 0.2435], ["Se", "18h", 0.15, 0.85, 0.0784]], "relaxed_in": "r²SCAN+rVV10", "starting_structure": "a calculated one from the Alexandria database"}, "ground_state": {"method": "r²SCAN+rVV10", "program": "dft", "energy_above_hull_meV_per_atom": 38, "magnetic_order": "none"}, "notes_on_the_results": {"notes": ["Every transition is moved up by 0.51 eV, which without the coupling would make the least direct gap 0.98 eV, as in HSE06. The coupling narrows r²SCAN's least direct gap by 0.12 eV, to 0.36 eV, which the shift makes 0.86 eV. It narrows r²SCAN's band gap by 0.12 eV, and the same change turns the 0.91 eV in HSE06 into 0.80 eV.", "Some polarisation reaches 1 per μm at 0.86 eV, and at 1.15 eV all of them do, a spread of 0.29 eV. By axis, it is first reached at 0.86 eV across c and 1.15 eV along c.", "Up to 8 eV, the mean ε₂, smoothed by 0.1 eV, has a peak of 26 at 2.5 eV.", "Light of 589 nm lies above the direct gap, so the index there is the real part of a complex one, which we haven't tested and which can change fast with the wavelength. The mean index doesn't rise from 656 nm to 486, where it is 4.73 and 4.03, so it has no Abbe number.", "Sunlight (AM1.5G) offers 54.7 mA/cm² above the band gap of 0.80 eV, of which a film 500 nm thick on a mirror, with no reflection at its front, absorbs 52.1 by direct transitions. With only the radiative loss of a perfect absorber with that gap, a film's efficiency would be 24.6%. That is as uncertain as the absorption near the edge.", "Without the coupling, by the same functional and shift, absorption would reach 1 per μm at 0.98 eV, which is 0.07 eV above its band gap of 0.91 eV; the spread between polarisations would be 0.38 eV; at 589 nm the absorption would be 23 per μm and the index 4.36; a film's efficiency would be 28.3%.", "The shift exceeds the unshifted direct gap with the coupling, so the strength of the absorption near the edge is uncertain.", "HSE06's own gap with the coupling is 0.56 eV, where this spectrum takes 0.80."]}, "run_times": {"this_property": ["r²SCAN single point, 2 runs (15 atoms): 9 s (3×3×3 k-mesh) and 19 s (5×5×5 k-mesh) on 4 vCPUs (AMD EPYC).", "r²SCAN single point with band energies, 2 runs (15 atoms, 4×4×4 k-mesh): 14 s (bands at 62 k-points) and 14 s (bands at 37 k-points) on 16 vCPUs (AMD EPYC).", "HSE06 single point with band energies (15 atoms, 50 k-points, bands at 3 k-points): 53 s on 16 vCPUs (AMD EPYC).", "HSE06 single point (15 atoms, 50 k-points): 33 s on 16 vCPUs (AMD EPYC).", "r²SCAN+SOC single point with band energies (15 atoms, 50 k-points, with a search for the band edges over many further k-points): 23 s on 16 vCPUs (AMD EPYC).", "r²SCAN+SOC ground state and band symmetries (15 atoms, 4×4×4 k-mesh): 2.2 min on 16 vCPUs (AMD EPYC).", "r²SCAN+SOC single point with independent-particle optics (15 atoms, 4×4×4 k-mesh, 12×12×12 k-mesh for the optics, 390 bands): 11 min on 16 vCPUs (AMD EPYC).", "r²SCAN single point with independent-particle optics (15 atoms, 4×4×4 k-mesh, 12×12×12 k-mesh for the optics, 195 bands): 90 s on 16 vCPUs (AMD EPYC).", "r²SCAN single point with independent-particle optics (15 atoms, 108 k-points, 195 bands, k·p interpolation between the k-points): 84 s on 4 vCPUs (AMD EPYC).", "Together these used 4.6 vCPU-hours."]}}